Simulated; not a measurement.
{"formula": "Nb6FePd", "space_group": "I4/mmm", "property": "magnetocrystalline anisotropy and orbital moments", "method": {"name": "r²SCAN with spin–orbit coupling, in the projected form, by second variation, summed by tetrahedra", "program": "dft", "known_error": "On 20 ferromagnetic metals in our tests, given their measured structures and orders, it had the measured easy direction for 16 and the anisotropy constant within a factor of two for 10, but another order can reverse its sign. r²SCAN has no unique form for spins that can tilt. On 60 random magnets with small cells, in the DFT code but with smearing, older PAW data and coarser k-meshes, the spin–orbit part in its multicollinear form, which we trust less, differed from the projected form's by a median of 21%, and had the other sign for 6. In the projected form, second variation came within 10% of self-consistent runs for 56 of the 58 of those that had both."}, "notes": ["The anisotropy is for 0 K, and includes the dipolar energy. We haven't tested the orbital moments against measurements.", "An element's sites are numbered as they come in the structure.", "The remaining notes are on the crystal's structure and ground state.", "r²SCAN puts the magnetic metals Cr, Fe and Co too low in energy beside many of their compounds, so one that has been made can seem unstable, most of all where that element is among its competing phases.", "r²SCAN can give a metal moments that are too large, or that the real one lacks, and can choose the wrong order."], "values": {"anisotropy_constant_MJ_per_m3": -0.097, "anisotropy_energy_meV_per_magnetic_atom": -0.082, "easy_plane_at_right_angles_to": "c", "direction_is_clear_of_the_k_point_error": false, "orbital_moments_μB": {"spins along c": {"Nb2": -0.011, "Fe": 0.057, "Pd": 0.004}, "spins along a": {"Nb2": -0.009, "Fe": 0.06, "Pd": 0.005}}}, "structure": {"cell": {"a": 4.656, "c": 12.51}, "sites": [["Nb", "4e", 0, 0, 0.2466], ["Nb", "8g", 0, 0.5, 0.1233], ["Fe", "2a", 0, 0, 0], ["Pd", "2b", 0, 0, 0.5]], "relaxed_in": "r²SCAN", "starting_structure": "a calculated one from the Alexandria database"}, "ground_state": {"method": "r²SCAN", "program": "dft", "energy_above_hull_meV_per_atom": 102, "magnetic_order": "antiferromagnetic"}, "notes_on_the_results": {"notes": ["In the calculated order, spins are parallel out to 6.59 Å, and opposed in all of the Fe–Fe pairs at 7.07 Å and in none at 9.31 Å. The real crystal's pattern can be another.", "Spin–orbit coupling is added to the collinear state by second variation. In r²SCAN the spin moments within atomic spheres are Nb1 ±0.07, Nb2 ±0.25, Fe ±2.55, Pd ±0.07 μB.", "The spins come out lying in the plane at right angles to c. Along c they cost 0.082 meV per magnetic atom more, so K = −0.097 MJ/m³, to within about 0.140 from the k-points and how they are summed. K is too near its error, so which direction is easier isn't settled.", "In meV per magnetic atom, the energy along a less that along c is made of +0.156 from spin–orbit coupling in second variation with smearing, −0.237 from removing the smearing and −0.001 from the dipolar fields between the atoms (without a sample's shape). Half the change in each element's spin–orbit energy is Nb +0.010, Fe +0.087, Pd +0.045. That splits what two elements cause together equally between them, and would add up to the first part if second order were exact. The shares leave out what removing the smearing adds, so they are at best a rough guide to which element causes the anisotropy.", "Orbital moments are means over a site's atoms, projected on orthogonalised (Löwdin) atomic orbitals, in second variation, and positive where parallel to the atom's spin.", "The dipolar part is summed over the spin density of the run without spin–orbit coupling. It leaves out each atom's field on itself, taking an atom to be all the points that lie nearest to it.", "In its projected form, r²SCAN sees the spin density only along the direction that is being tested, so a tilt of the spins away from that direction has no exchange field.", "The finest k-mesh has 3,456 points. The directions' energies are summed on it by tetrahedra, which have no smearing but converge more slowly with the k-mesh. The density, the spin and orbital moments and the elements' shares have a Gaussian smearing of 0.1 eV. The PAW data and the cutoff, of 561 eV, are the defaults of the DFT code."]}, "run_times": {"this_property": ["r²SCAN single point (16 atoms, 128 k-points, spin-polarised): 22 s on 8 vCPUs (Intel Xeon).", "NumPy and SciPy, dipolar sum over the spin density: 8 s on 8 vCPUs (Intel Xeon).", "r²SCAN single point with force-theorem magnetic anisotropy, continued from the converged state, 3 runs (16 atoms, 128 k-points, spin-polarised): from 79 s to 9.8 min (3,456-point k-mesh for the non-self-consistent bands) on 8 vCPUs (Intel Xeon), summing to 16 min.", "Together these used 2.2 vCPU-hours."]}}